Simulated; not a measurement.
{"formula": "La2ScInO", "space_group": "P4/mmm", "property": "plasma frequency and Fermi velocity", "method": {"name": "r²SCAN", "program": "The DFT code and BoltzTraP2 26.3.1", "known_error": "In our tests on 28 metals, its plasma frequencies missed the measured ones by 13% in the median and were mostly too high, most of all in the magnets Fe and FeSn, at 1.7 and 2.6 times the measured."}, "notes": ["BoltzTraP2 interpolated the bands from 165 irreducible k-points. The sums over the Fermi surface are at 300 K, without spin–orbit coupling. The plasma frequency is Drude's, unscreened. All electrons are taken to have one mean free path λ, which isn't calculated. Correlations that make electrons heavier are left out.", "These are the figures of the magnetic order that is given, and can change much with that order."], "caution": "The crystal's structure or ground state is in some doubt; see the notes after the results.", "values": {"plasma_frequency_eV": 2.7, "rms_fermi_velocity_1e5_m_per_s": 2.93, "resistivity_times_mean_free_path_1e-16_ohm_m2": 21.3, "lowest_plasma_frequency_eV": 2.64, "highest_plasma_frequency_eV": 2.82, "resistivity_times_mean_free_path_along_best_axis_1e-16_ohm_m2": 20.9, "resistivity_times_mean_free_path_along_worst_axis_1e-16_ohm_m2": 21.6, "spin_polarisation_of_current_percent": -14}, "structure": {"cell": {"a": 5.211, "c": 4.382}, "sites": [["La", "2e", 0, 0.5, 0.5], ["Sc", "1a", 0, 0, 0], ["In", "1c", 0.5, 0.5, 0], ["O", "1b", 0, 0, 0.5]], "relaxed_in": "r²SCAN", "starting_structure": "a calculated one from the Alexandria database"}, "ground_state": {"method": "r²SCAN", "program": "dft", "energy_above_hull_meV_per_atom": 63, "magnetic_order": "ferromagnetic", "kind_of_order_is_decided_in_this_method": false}, "notes_on_the_results": {"notes": ["The plasma frequency is 2.64 eV in the ab plane and 2.82 along c, with a root mean square of 2.70.", "The resistivity times λ is 21.6 × 10⁻¹⁶ Ω m² in the ab plane and 20.9 along c, with a harmonic mean of 21.3.", "The mean plasma frequency is 1.77 eV for the majority spin and 2.04 eV for the minority spin, which add in squares. In these sums the two spins have 0.24 and 0.54 states per eV and atom, with root-mean-square velocities of 3.46 and 2.66 × 10⁵ m/s. With one relaxation time, the current's spin polarisation is 14%, in favour of the minority spin.", "The remaining notes are on the crystal's structure and ground state.", "The magnetic order is undecided, since a rougher run with opposed spins, which are slight within the atomic spheres, ended near or below parallel spins and wasn't followed up. DFT often gives a metal weak moments that the real one lacks, so this one's may not be real."]}, "run_times": {"this_property": ["r²SCAN single point with band energies (5 atoms, 768 k-points, bands at 75 k-points, spin-polarised): 23 s on 4 vCPUs (AMD EPYC).", "r²SCAN single point with band energies, 2 runs (5 atoms, 768 k-points, spin-polarised): 11 s (bands at 165 k-points) and 14 s (bands at 320 k-points) on 16 vCPUs (AMD EPYC).", "BoltzTraP2, band interpolation and Boltzmann transport, 2 runs (5 atoms, 12 bands): 4 s (75 irreducible k-points) and 4 s (165 irreducible k-points) on 4 vCPUs (AMD EPYC).", "Together these used 8.7 vCPU-minutes."]}}